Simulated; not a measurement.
{"formula": "Ag7S5", "space_group": "C2/m", "property": "plasma frequency and Fermi velocity", "method": {"name": "r²SCAN", "program": "The DFT code and BoltzTraP2 26.3.1", "known_error": "In our tests on 28 metals, its plasma frequencies missed the measured ones by 13% in the median and were mostly too high, most of all in the magnets Fe and FeSn, at 1.7 and 2.6 times the measured."}, "notes": ["BoltzTraP2 interpolated the bands from 659 irreducible k-points. The sums over the Fermi surface are at 300 K, without spin–orbit coupling. The plasma frequency is Drude's, unscreened. All electrons are taken to have one mean free path λ, which isn't calculated. Correlations that make electrons heavier are left out."], "caution": "Some of these results are doubtful; see the notes after them.", "values": {"plasma_frequency_eV": 3.14, "rms_fermi_velocity_1e5_m_per_s": 4.84, "resistivity_times_mean_free_path_1e-16_ohm_m2": 25.5, "lowest_plasma_frequency_eV": 1.15, "highest_plasma_frequency_eV": 5.1, "resistivity_times_mean_free_path_along_best_axis_1e-16_ohm_m2": 10.0, "resistivity_times_mean_free_path_along_worst_axis_1e-16_ohm_m2": 157}, "structure": {"cell": {"a": 12.2, "b": 3.548, "c": 11.087, "beta": 104.07}, "sites": [["Ag", "2a", 0, 0, 0], ["Ag", "4i", 0.1538, 0, 0.5745], ["Ag", "4i", 0.2392, 0, 0.8422], ["Ag", "4i", 0.4666, 0, 0.7221], ["S", "2d", 0, 0.5, 0.5], ["S", "4i", 0.2069, 0, 0.3108], ["S", "4i", 0.3885, 0, 0.0744]], "relaxed_in": "r²SCAN", "starting_structure": "a calculated one from the Alexandria database"}, "ground_state": {"method": "r²SCAN", "program": "dft", "energy_above_hull_meV_per_atom": 65, "magnetic_order": "none"}, "notes_on_the_results": {"notes": ["The plasma frequency is 5.10 eV along b, 1.47 at 12° from c and 1.15 at 12° from the normal to the bc plane, with a root mean square of 3.14. On their own k-mesh, these sums have 0.31 states per eV and atom at the Fermi level.", "The resistivity times λ is 10.0 × 10⁻¹⁶ Ω m² along b, 86.2 at 10° from c and 157 at 10° from the normal to the bc plane, with a harmonic mean of 25.5.", "Its free electrons move almost only along one direction. Such a metal often opens a gap by a Peierls distortion, which needs a larger cell or less symmetry than the relaxation allows."]}, "run_times": {"this_property": ["r²SCAN single point with band energies, 5 runs (12 atoms, 225 k-points): from 17 s (bands at 111 k-points) to 32 s (bands at 320 k-points) on 16 vCPUs, summing to 1.9 min.", "BoltzTraP2, band interpolation and Boltzmann transport, 3 runs (12 atoms, 3 bands): from 3 s (111 irreducible k-points) to 4 s (659 irreducible k-points) on 4 vCPUs (AMD EPYC), summing to 10 s.", "Together these used 32 vCPU-minutes."]}}